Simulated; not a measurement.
{"formula": "K3Cr2UTe6", "space_group": "C2/m", "property": "relaxed structure and formation energy", "method": {"name": "r²SCAN+rVV10", "program": "dft", "known_error": "On compounds of Pa to Cm in our tests, with or without rVV10, it missed over 50 measured formation enthalpies by 0.07 to 0.08 eV per atom and 147 volumes by 2.2% on average. Its competing phases and elements may have used any of our builds. Put on one zero, their energies agreed within 0.13 meV per atom in nine of ten, but about one magnetic run in fifty ended in another state."}, "notes": ["A learned potential took the relaxation's first steps, and DFT finished it. No distortion of lower symmetry was looked for, except any that an order of spins or orbitals brings, so the crystal may be unstable against one.", "The values with spin–orbit coupling rest on a further run, with no atom moved and the spins started along c. All the others leave it out. With Pa to Cm we haven't tested the coupling's effect on the formation energy against measurement, and it can differ much between functionals and between programs.", "The hull is built from a list of measured and predicted phases of these elements, in the same method. Most of those were relaxed by a learned potential and then loosely by DFT, which in a few left the potential's cell as it was.", "In our tests the cohesive energies of 22 transition metals missed by 0.4 eV per atom on average, and a compound carries its elements' errors in proportion.", "In our tests the cohesive energies of Th to Cm missed by up to 1 eV per atom.", "A label such as K1 counts that element's sites, in the structure's order.", "The formation energy is relative to bcc K, antiferromagnetic bcc Cr, α-U and trigonal Te.", "Our list of phases has no other structure of this formula, so none was compared.", "A partly filled 5f shell has several states in r²SCAN, and a calculation can end in one that is up to 0.1 eV per atom above the lowest, with another gap and another ranking of the magnetic orders. In our tests, r²SCAN's volumes for metals with moments on uranium ran from 4% too small to 7% too large.", "The moments on uranium are the spins alone, without the orbital moment, which opposes the spin and is usually as large or larger. The real moments on uranium, and their order, may be quite different, and in many such metals they vanish.", "Uranium has no stable isotope, so this crystal is radioactive.", "r²SCAN+rVV10 can choose the wrong magnetic order, or give one to a crystal that really has none."], "caution": "Some of these results are doubtful; see the notes after them.", "values": {"formation_energy_eV_per_atom": -0.927, "energy_above_hull_meV_per_atom": 29, "cohesive_energy_eV_per_atom": 3.53, "band_gap_eV": 0.05, "gap_is_direct": false, "least_direct_gap_eV": 0.29, "density_g_per_cm3": 5.37, "volume_Å3_per_atom": 31.56, "magnetic_order": "ferromagnetic", "kind_of_order_is_decided_in_this_method": false, "net_moment_μB_per_formula_unit": 9.0, "formation_energy_with_spin_orbit_eV_per_atom": -0.918, "band_gap_with_spin_orbit_eV": 0.0, "dimensions_of_bonding": 3, "is_polar": false, "nearest_neighbours_Å": {"Cr–Te": 2.84, "U–Te": 3.08, "K–Te": 3.35}, "neighbours": {"K1": "6 Te (2 at 3.35 and 4 at 3.54 Å)", "K2": "6 Te (2 at 3.40, 2 at 3.48 and 2 at 3.55 Å)", "Cr": "6 Te (4 at 2.84 and 2 at 2.85 Å) [CrTe₆ octahedron, angles 83 to 94°]", "U": "6 Te (2 at 3.08 and 4 at 3.09 Å) [UTe₆ octahedron, angles 84 to 96°]", "Te1": "2 Cr at 2.84 Å, 1 U at 3.08 Å and 3 K (1 at 3.35 and 2 at 3.48 Å)", "Te2": "2 Cr at 2.84 and 2.85 Å, 1 U at 3.09 Å and 3 K (1 at 3.40, 1 at 3.54 and 1 at 3.55 Å)"}, "shortest_distances_of_other_pairs_Å": {"K–K": 4.0}, "lowest_mixture_of_other_formulas": [{"formula": "KCrTe2", "space_group": "P-3m1", "share_of_atoms": 0.667, "formation_energy_eV_per_atom": -0.81, "structure_is_from": "OQMD"}, {"formula": "KUTe2", "space_group": "R-3m", "share_of_atoms": 0.333, "formation_energy_eV_per_atom": -1.249, "structure_is_from": "Alexandria"}], "energy_above_that_mixture_meV_per_atom": 29}, "structure": {"cell": {"a": 7.346, "b": 12.715, "c": 8.479, "beta": 106.97}, "sites": [["K", "2a", 0, 0, 0], ["K", "4g", 0, 0.3427, 0], ["Cr", "4h", 0, 0.1673, 0.5], ["U", "2d", 0, 0.5, 0.5], ["Te", "4i", 0.2051, 0, 0.6945], ["Te", "8j", 0.2463, 0.3199, 0.6976]], "relaxed_in": "r²SCAN+rVV10", "before_relaxation": {"source": "a calculated one from the Alexandria database", "space_group": "C2/m", "cell": {"a": 7.38, "b": 12.771, "c": 8.582, "beta": 106.76}, "sites": [["K", "2a", 0, 0, 0], ["K", "4g", 0, 0.3399, 0], ["Cr", "4h", 0, 0.1672, 0.5], ["U", "2d", 0, 0.5, 0.5], ["Te", "4i", 0.2082, 0, 0.6912], ["Te", "8j", 0.2424, 0.3222, 0.6932]]}}, "notes_on_the_results": {"notes": ["Through its 6 Te, Cr shares edges with 3 Cr and 3 U. Through its 6 Te, U shares edges with 6 Cr. That count leaves out K.", "The magnetic order is undecided, since the lowest states are too close to rank with confidence.", "The gap depends on the order: in r²SCAN+rVV10 and on the same k-points, another state, with opposed spins and no net moment, has a gap of 0.23 eV.", "The band gap is indirect, from Γ to the zone-boundary point k = (0.5, 0.5, 0). Both edges of the gap belong to the majority spin. The least direct gap within one spin lies at a point near k = (0, 0.42, 0). Here k is in the reciprocal axes of the conventional cell.", "With spin–orbit coupling it has no gap, as the valence and conduction bands, of both spins together, overlap by at least 0.04 eV.", "Calculated moments can open a gap as narrow as this crystal's in one that is really a metal, as r²SCAN's do in TaSe₂, though a real gap may also be wider."]}, "run_times": {"relaxation_and_ground_state": ["The learned potential PET-OMat, first guess at the structure, which DFT may not use (12 atoms): 7 s on 4 vCPUs (AMD EPYC).", "r²SCAN+rVV10 single point (12 atoms, 24 k-points, spin-polarised): 42 s on 4 vCPUs (Intel Xeon).", "r²SCAN+rVV10 single point, 17 runs (spin-polarised): from 21 s (12 atoms, 108 k-points, light settings) to 4.0 min (24 atoms, 90 k-points, light settings) on 16 vCPUs (Intel Xeon), summing to 20 min.", "r²SCAN+rVV10 relaxation (12 atoms, 100 k-points, spin-polarised, 7 steps): 5.8 min on 16 vCPUs (Intel Xeon).", "r²SCAN+rVV10 single point, 5 runs (spin-polarised, light settings): from 41 s (12 atoms, 108 k-points) to 4.4 min (24 atoms, 81 k-points) on 16 vCPUs (Intel Xeon), summing to 13 min.", "r²SCAN+rVV10 single point (24 atoms, 81 k-points, spin-polarised, light settings): 9.7 min on 32 vCPUs (Intel Xeon).", "r²SCAN+rVV10 single point with band energies, 3 runs (12 atoms, spin-polarised): from 39 s (84 k-points, bands at 16 k-points) to 84 s (294 k-points, bands at 198 k-points) on 16 vCPUs (Intel Xeon), summing to 3.3 min.", "r²SCAN+rVV10+SOC single point with band energies (12 atoms, 84 k-points, bands at 16 k-points): 75 s on 16 vCPUs (Intel Xeon).", "Together these used 17 vCPU-hours."]}}